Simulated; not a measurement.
{"formula": "GaSb", "space_group": "F-43m", "property": "the gap in a hybrid whose share of exact exchange follows the crystal's screening", "method": {"name": "a dielectric-dependent hybrid, starting from the crystal as relaxed in r²SCAN+rVV10", "program": "dft", "run_in": "DD-r²SCANH with spin–orbit coupling", "in_general": "DD-r²SCANH is r²SCAN with a share 1/ε∞ of exact exchange at every range. Elements beyond Ni bring spin–orbit coupling, except beside some lanthanides. Zero-point motion, narrowing wide gaps by up to 1 eV, is omitted. Allowing for both, over 39 solids (Riemelmoser et al., 2026, Nat. Commun. 17, 8323) its mean error was 0.1 eV for gaps under 4.5 eV and 0.4 above. HSE06 rivals it only below 2 eV. The DFT code gives the permittivity and the levels, and our own scripts find the band edges among them.", "caveats": ["This hybrid has no fitted number, but its authors chose r²SCAN as its base by agreement with measured band gaps, and this crystal may have been among those compared."]}, "notes": ["That share is the inverse of the electronic permittivity, which by perturbation theory in r²SCAN is 15.2."], "values": {"band_gap_by_DD-r²SCANH_in_eV": 0.57, "excess_of_the_least_direct_gap_over_the_band_gap_by_DD-r²SCANH_in_eV": 0, "electronic_permittivity_by_r²SCAN": 15.17}, "structure": {"cell": {"a": 6.104}, "sites": [["Ga", "4a", 0, 0, 0], ["Sb", "4c", 0.25, 0.25, 0.25]], "relaxed_in": "r²SCAN+rVV10", "starting_structure": "a calculated one from the Materials Project"}, "notes_on_the_results": {"notes": ["The DFT code calculated the crystal as relaxed in r²SCAN+rVV10, with no atom moved, in the dielectric-dependent hybrid DD-r²SCANH, which here is r²SCAN with 6.6% exact exchange at every range.", "Band gap in DD-r²SCANH, with spin–orbit coupling: 0.57 eV, direct, at Γ. Without the coupling the band gap is 0.80 eV."]}, "run_times": {"this_calculation": ["r²SCAN DFPT permittivity and Born charges with their ground state (2 atoms, 9×9×9 k-mesh, 12×12×12 non-uniform k-mesh for the field's response in a reduced basis): 2.2 min on 4 vCPUs (Intel Xeon).", "r²SCAN-based global hybrid single point (2 atoms, 7×7×7 k-mesh): 6 s on 16 vCPUs (Intel Xeon).", "r²SCAN-based global hybrid single point with band energies (2 atoms, 7×7×7 k-mesh, bands at 3 k-points): 35 s on 16 vCPUs (Intel Xeon).", "r²SCAN+SOC single point with band energies (2 atoms, 6×6×6 k-mesh, with a search for the band edges over many further k-points): 14 s on 4 vCPUs (Intel Xeon).", "r²SCAN-based global hybrid+SOC single point (2 atoms, 7×7×7 k-mesh): 72 s on 16 vCPUs (Intel Xeon).", "Together these used 40 vCPU-minutes."]}}